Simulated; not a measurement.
{"formula": "SrHfS3", "space_group": "Pnma", "property": "point defect", "of": {"defect": "Li on Sr's site"}, "method": {"name": "HSE06 supercell at one k-point, with the atoms held where r²SCAN left them after a search in PBEsol, and corrected for its size", "program": "VASP 6.6.1, with our DFT code for the band gap and the permittivities, and pydefect 0.10.1 for the correction", "known_error": "Only two deep acceptors' levels were checked, which were 0.06 and 0.13 eV deeper than measured."}, "notes": ["Charges from +3 to −1 were calculated, in a supercell of 60 atoms whose images lie 9.8 Å apart. There, at one mean-value k-point, away from Γ, VASP relaxed 18 defect structures with PBEsol, and then, with r²SCAN, the best at each charge that the defect held. A relaxation stops, often at its first step in the second functional, once it is predicted to gain under 4 meV more in the first or 8 meV in the second, and that gain is counted. One that runs out of steps may have up to 50 meV left. The size correction (after Kumagai and Oba) uses a static permittivity of 36 to 40 by axis.", "This Li has no valence electron left to give once the defect's charge is −1, so at +3 the further holes are on the host's atoms. Only the nearest neighbours are listed, so longer bonds may be left out.", "The remaining notes are on the crystal's structure and ground state.", "The gap in r²SCAN is typically 20 to 30% too narrow, by our tests.", "With spin–orbit coupling a gap in r²SCAN is usually too narrow, so it needn't be nearer the real one than the gap without."], "caution": "Some of these results are doubtful; see the notes after them.", "structure": {"cell": {"a": 7.088, "b": 9.746, "c": 6.741}, "sites": [["Sr", "4c", 0.0768, 0.25, 0.4768], ["Hf", "4a", 0, 0, 0], ["S", "4c", 0.4823, 0.25, 0.5941], ["S", "8d", 0.1981, 0.548, 0.694]], "relaxed_in": "r²SCAN", "starting_structure": "a calculated one from the Materials Project"}, "values": {"host_band_gap_eV": 2.32, "stable_charges": null, "transition_levels": [{"charges": "+3/-1", "above_valence_band_eV": null, "below_conduction_band_eV": null}]}, "ground_state": {"method": "r²SCAN", "program": "our DFT code", "energy_above_hull_meV_per_atom": 7, "magnetic_order": "none"}, "notes_on_the_results": {"notes": ["VASP then ran HSE06 on five of the defect's structures and on the perfect cell, with the atoms held. Those are the states that were stable in r²SCAN or might become so, and the hybrid hasn't tested any other charge. The valence-band top is the perfect cell's highest level, moved by r²SCAN's step from its k-point to the true top, and the gap of 2.3 eV is HSE06's by our DFT code. These values leave out spin–orbit coupling, which narrows the ground state's gap by 0.11 eV.", "As the Fermi level rises through the gap, the defect's charge seems to go from +3 to −1. (+3/−1) isn't settled: at a charge of +2, its electron might trap itself in so polar a crystal, and no distortion that would trap it was calculated. Whatever that state's energy, the charges +3 and +1 cross 0.81 eV above the valence-band top and 1.52 eV below the conduction-band bottom. The charge of −1 may not be stable at all, since the state at a charge of +2 may lie lower.", "Counting from the valence-band top, the study from r²SCAN's energies, in the same gap, has (+3/−1) unsettled at 0.62 eV.", "At a charge of −1, it has 4 S at 2.50 to 2.62 Å, where Sr had 8 S at 2.97 to 3.36 Å (of which 5 S are now 4.01 to 4.52 Å away), and lies 1.6 Å off the site. At a charge of +3, it has 5 S at 2.49 to 2.84 Å, where Sr had 8 S at 2.97 to 3.36 Å (of which 4 S are now 3.87 to 4.09 Å away), and lies 1.5 Å off the site, and one S atom has moved 2.1 Å towards the defect's site, and two S have formed a bond of 2.09 Å.", "These further numbers aren't settled. By HSE06's own states, at +3, +1, 0 and −1, (+3/−1) lies 0.71 eV above the valence-band top.", "The remaining notes are on the crystal's structure and ground state.", "The crystal lies 7 meV per atom above another structure of this formula, one from OQMD in space group Pnma too but with its atoms arranged differently."]}, "run_times": {"this_property": ["Our DFT code, r²SCAN single point (20 atoms, 24 k-points): 33 s on 4 vCPUs (AMD EPYC).", "Our DFT code, HSE06 single point with band energies (20 atoms, 24 k-points, bands at 5 k-points): 4.3 min on 16 vCPUs (AMD EPYC).", "Our DFT code, r²SCAN single point with band energies (20 atoms, 54 k-points, bands at 4 k-points): 37 s on 4 vCPUs (AMD EPYC).", "Our DFT code, r²SCAN DFPT Γ-point phonons, permittivity and Born charges with their ground state (20 atoms, 36 k-points, further k-points of its own for the field's response): 3.1 min on 16 vCPUs (AMD EPYC).", "pydefect, finite-size charge corrections, 36 runs: 2 to 5 s each on 4 vCPUs (AMD EPYC), summing to 93 s.", "Its runs, timed or not, include those on the perfect crystal, and the semilocal search for the defect's structures."]}}